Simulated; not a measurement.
{"formula": "Hf2AsN", "space_group": "P6_3/mmc", "property": "Bader charges", "method": {"name": "r²SCAN, with Bader's analysis of the density", "program": "our DFT code", "known_error": "In our tests on over 100 crystals, our DFT code's and VASP's mean charges of an element differed by 0.01 e in the median, and by about 0.3 e at most, in perchlorates, where our DFT code's match a calculation with all the electrons."}, "notes": ["A Bader charge is not an oxidation state: in a salt it's usually smaller, and in an alloy it also counts how the atoms share the space.", "Our own script averages the atoms' charges, and gives any maximum of the density on a bond between two like atoms of a non-metal or metalloid to those atoms.", "Electrons between the atoms, as in an electride, count as an atom's unless the density has a maximum there.", "The values leave out spin–orbit coupling."], "structure": {"cell": {"a": 3.409, "c": 12.113}, "sites": [["Hf", "4f", "1/3", "2/3", 0.5978], ["As", "2c", "1/3", "2/3", 0.25], ["N", "2a", 0, 0, 0]], "relaxed_in": "r²SCAN", "starting_structure": "a calculated one from the Open Quantum Materials Database"}, "values": {"mean_charges_e": {"Hf": 1.77, "As": -1.54, "N": -2.01}, "mean_basin_volumes_Å3": {"Hf": 12.7, "As": 22.6, "N": 12.9}}, "ground_state": {"method": "r²SCAN", "program": "our DFT code", "energy_above_hull_meV_per_atom": 118, "magnetic_order": "none"}, "run_times": {"this_property": ["Our DFT code, r²SCAN single point with Bader charges (8 atoms, 900 k-points): 26 s on 4 vCPUs (Intel Xeon)."]}}